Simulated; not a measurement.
{"formula": "Mg3Fe2O7", "space_group": "Cmc2_1", "property": "surface energy and band edges", "of": {"face": "(1 0 0)", "terminations": ["MgO, with O at 1.35 Å beneath it as cut", "O, with Fe at 0.46 Å, O at 0.93 Å and Mg at 1.94 Å beneath it as cut"]}, "method": {"name": "r²SCAN+U (U = 2.5 eV on Fe) on a slab", "program": "dft", "known_error": "Magnets with a gap are untested, and on ten faces of other crystals ionisation energies were on average 0.8 eV too low in r²SCAN and 0.4 eV off in HSE06, and up to 1.7 and 1.1 too low. No slab in those tests had a U."}, "notes": ["The slab was started in the crystal's magnetic order, and no other was tried at the face.", "The band edges are the crystal's own, and leave out the face's states in the gap, which either side may hold.", "The moments are sizes, for each element's outermost atoms, however deep those lie. Each is within a sphere whose radius is about 0.4 of its atom's shortest bond, so a change in that bond at the face changes the value by that alone.", "The cut breaks 22.1 Mg–O (2.07 to 2.60 Å) and 7.4 Fe–O (1.93 to 1.94 Å) bonds per nm², for the two new faces together.", "The slab's two sides differ, so its energy and stress are their means, and any pair of numbers is in the order of the terminations.", "In the slab's middle, the orbitals that have a U started from the crystal's own filling. Near its faces they went on from a thinner slab's, which had started from that too. The free atoms were slightly shaken. The outer ions' other fillings weren't searched, and one may lie lower.", "The slab is bare and stoichiometric. A learned potential (PET-OMat) chose its cut and starting positions, from which r²SCAN+U relaxed it, with its middle held. A reconstruction may have been missed.", "The remaining notes are on the crystal's structure and ground state.", "In our tests on oxides, the gap in r²SCAN with a U missed measured ones by 0.5 eV on average, and was about as often too wide as too narrow.", "r²SCAN+U can choose the wrong magnetic order, or give one to a crystal that really has none."], "caution": "Some of these results are doubtful; see the notes after them.", "structure": {"cell": {"a": 17.212, "b": 5.037, "c": 5.397}, "sites": [["Mg", "4a", 0, 0.2392, 0], ["Mg", "8b", 0.1912, 0.2436, 0.1574], ["Fe", "8b", 0.1047, 0.248, 0.579], ["O", "4a", 0, 0.378, 0.6278], ["O", "8b", 0.0783, 0.0613, 0.2384], ["O", "8b", 0.1324, 0.4535, 0.8868], ["O", "8b", 0.2056, 0.129, 0.528]], "relaxed_in": "r²SCAN+U (U = 2.5 eV on Fe)", "starting_structure": "a calculated one from the Alexandria database", "slab": {"atoms": 144, "thickness_A": 25.8, "surface_cell": {"a": 5.4, "b": 10.07, "gamma": 90.0}}}, "values": {"mean_surface_energy_J_per_m2": 1.16, "ionisation_energy_eV": [5.17, 6.69], "electron_affinity_eV": [4.63, 6.15], "empty_surface_states_below_conduction_bottom_eV": 0.36, "mean_tensile_surface_stress_averaged_over_directions_N_per_m": 0.7, "outer_atoms_move_out_from_slab_middle_A": [{"Mg": -0.37, "O": -0.07}, {"O": 0.04}], "moment_within_spheres_of_topmost_atoms_μB": [{"Fe": 3.27}, {"Fe": 3.3}], "their_moment_within_spheres_in_the_crystal_μB": [{"Fe": 3.31}, {"Fe": 3.31}]}, "ground_state": {"method": "r²SCAN+U", "program": "dft", "energy_above_hull_meV_per_atom": 103, "magnetic_order": "antiferromagnetic"}, "notes_on_the_results": {"notes": ["The slab has a gap of at most 0.2 eV. That may be because its faces have states of their own or charge passes between them, but also because its d or f electrons have filled other orbitals than in the crystal, so all its values are doubtful.", "A calculation of the band edges in HSE06 failed.", "Another cut of this face gives 1.15 J/m²."]}, "run_times": {"this_property": ["The learned potential PET-OMat, first guess at the structure, which DFT may not use (48 atoms): 10 s on 4 vCPUs (AMD EPYC).", "The learned potential PET-OMat, screening and relaxations of candidate slabs, 6 runs: from 18 s (at most 96 atoms) to 8.6 min (at most 200 atoms, 1 face) on 16 vCPUs, summing to 24 min.", "r²SCAN+U single point, 20 runs (spin-polarised): from 39 s (48 atoms, 96 k-points) to 37 min (240 atoms, 9 k-points, cell with vacuum) on 16 vCPUs, summing to 2.9 h.", "r²SCAN+U single point, 6 runs (spin-polarised, cell with vacuum): from 19 min (144 atoms, 66 k-points) to 55 min (240 atoms, 36 k-points) on 32 vCPUs (Intel Xeon), summing to 3.5 h.", "r²SCAN+U relaxation in a fixed cell, 11 runs (spin-polarised): from 4.1 min (48 atoms, 72 k-points, 5 steps) to 27 min (144 atoms, 9 k-points, cell with vacuum, 8 steps) on 16 vCPUs, summing to 1.9 h.", "r²SCAN+U relaxation in a fixed cell, 4 runs (spin-polarised): from 12 min (48 atoms, 540 k-points, 7 steps) to 51 min (240 atoms, 16 k-points, cell with vacuum, 8 steps) on 32 vCPUs (Intel Xeon), summing to 1.8 h.", "r²SCAN+U single point with band energies, 2 runs (spin-polarised, cell with vacuum): 47 min (144 atoms, 66 k-points, bands at 22 k-points) and 51 min (240 atoms, 36 k-points, bands at 14 k-points) on 32 vCPUs (Intel Xeon).", "r²SCAN+U single point with band energies, 4 runs (spin-polarised): from 18 s (48 atoms, 16 k-points, bands at 1 k-point) to 10 min (144 atoms, 24 k-points, bands at 29 k-points, cell with vacuum) on 16 vCPUs, summing to 18 min.", "HSE06 single point with band energies (48 atoms, 16 k-points, bands at 1 k-point, spin-polarised): 2.4 min on 32 vCPUs (Intel Xeon).", "HSE06 single point, with its SCF unconverged, 2 runs (96 atoms, spin-polarised, cell with vacuum): 38 min (8 k-points) and 43 min (6 k-points) on 32 vCPUs (Intel Xeon).", "HSE06 single point, unfinished (96 atoms, 8 k-points, spin-polarised, cell with vacuum): 19 h on 32 vCPUs (Intel Xeon).", "HSE06 single point, 2 runs (96 atoms, 6 k-points, spin-polarised, cell with vacuum): 3.0 to 3.5 h each on 32 vCPUs (Intel Xeon).", "Together these used 1160 vCPU-hours.", "These runs were for 6 cuts of its faces together."]}}